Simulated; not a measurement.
{"formula": "TaFeSi", "space_group": "Pnma", "property": "magnetic moments under pressure", "method": {"name": "r²SCAN, from cells of slightly less and more volume with the shape and atoms relaxed, at 0 K", "program": "dft", "known_error": "In our tests of r²SCAN on three strongly magnetic metals, the net moment's fall with pressure was within 12% of the measured one in two of them, but three times too small in YFe₂, and in 29 crystals whose d ln m/d ln V was 1 or more, another meta-GGA found no magnetic order in half, and typically differed by a factor of two in the rest."}, "notes": ["The values leave out spin–orbit coupling.", "The remaining notes are on the crystal's structure and ground state.", "r²SCAN can give a metal moments that are too large, or that the real one lacks, and can choose the wrong order."], "caution": "The crystal's structure or ground state is in some doubt; see the notes after the results.", "structure": {"cell": {"a": 6.292, "b": 3.513, "c": 7.402}, "sites": [["Ta", "4c", 0.0329, 0.25, 0.1681], ["Fe", "4c", 0.1374, 0.25, 0.5639], ["Si", "4c", 0.2672, 0.25, 0.8697]], "relaxed_in": "r²SCAN", "starting_structure": "a calculated one from the Materials Project"}, "values": {"log_moment_slope_with_log_volume": 2.14, "hydrostatic_bulk_modulus_GPa": 195}, "ground_state": {"method": "r²SCAN", "program": "dft", "energy_above_hull_meV_per_atom": 0, "magnetic_order": "antiferromagnetic"}, "notes_on_the_results": {"notes": ["With 2% less and more volume (steps of 0.02 in ln V), and the shape and atoms relaxed, in the same magnetic order, the pressure changes by +4.07 and −3.74 GPa, which is a bulk modulus of 195 GPa. Each 1% of volume changes a by 0.29%, b by 0.30% and c by 0.41%.", "The integral of the spin density's size, which is 0.86 μB per atom, changes by −4.43% when squeezed and by +4.13% when stretched, so d ln m/d ln V is 2.14.", "The remaining notes are on the crystal's structure and ground state.", "Learned potentials relaxed some other structures of this formula and put them higher, and DFT didn't calculate them, so one may still be lower."]}, "run_times": {"this_property": ["r²SCAN relaxation in a fixed cell, 6 runs (12 atoms, 540 k-points, spin-polarised): from 33 s (2 steps) to 78 s (5 steps) on 16 vCPUs, summing to 4.7 min."]}}